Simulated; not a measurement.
{"formula": "KGaSnSe4", "space_group": "I222", "property": "relaxed structure and ground state", "method": {"name": "r²SCAN+D4", "program": "dft", "in_general": "The crystal is relaxed with density functional theory in a plane-wave PAW code, using r²SCAN+D4, with spin. That is r²SCAN, a meta-GGA functional, with the D4 correction for dispersion forces. DFT starts from a learned potential's guess (PET-MAD or PET-OMat) where that lies near the starting structure, and from the starting structure too where the guess goes far. A few collinear magnetic orders are tried wherever a moment survives, and the relaxation keeps the starting symmetry unless such an order lowers it. All this is at 0 K, for perfectly ordered crystals, without zero-point energy, spin–orbit coupling or a Hubbard U. D4 adds an attraction between pairs of atoms, whose strength goes by their elements, their numbers of neighbours and their estimated charges, and a term for triples. For many elements the pairs' strength can change abruptly with the number of neighbours, which put steps of up to 40 meV per atom in the energies of their measured crystals as we scaled the cells. Such steps turned up with Be, Na, Mg, K, Ca, Cr, Mn, Fe, Co, Ni, Rb, Sr, Tc, Ru, Pd, In, Sn, Cs, Ba, Eu, Re, Os, Tl and Pb, though seldom with some of them. Smaller ones, of up to about 7 meV per atom, also turned up with some of the other elements, most often Mo and W.", "caveats": ["The real crystal is tetragonal, of the TlSe type, with Ga and Sn mixed on one site and half its K sites empty. This is an ordered model of it, in I222."]}, "notes": ["The dispersion term of r²SCAN+D4 can change abruptly with an atom's number of neighbours. As we scaled measured crystals' cells, this put steps of up to 12 meV per atom in the energies of some with K, and of up to 7 meV per atom in the energies of some with Sn. We didn't check this crystal or its elements' references for such a step. One could make its cell and energy wrong."], "values": {"volume_Å3_per_atom": 30.96, "density_g_per_cm3": 4.16, "formation_energy_eV_per_atom": -0.828, "band_gap_eV": 2.04, "least_direct_gap_eV": 2.04, "magnetic_order": "none"}, "structure": {"cell": {"a": 6.44, "b": 8.205, "c": 8.202}, "sites": [["K", "2a", 0, 0, 0], ["Ga", "2c", 0, 0, 0.5], ["Sn", "2d", 0, 0.5, 0], ["Se", "8k", 0.2369, 0.1655, 0.6605]], "relaxed_in": "r²SCAN+D4", "starting_structure": "a guess, made by ordering the partly filled sites of an entry of the Crystallography Open Database", "before_relaxation": {"space_group": "I222", "cell": {"a": 6.403, "b": 8.186, "c": 8.186}, "sites": [["K", "2a", 0, 0, 0], ["Ga", "2c", 0, 0, 0.5], ["Sn", "2d", 0, 0.5, 0], ["Se", "8k", 0.235, 0.1625, 0.6625]]}}, "notes_on_the_results": {"notes": ["Relaxed KGaSnSe₄: space group I222, 7 atoms in the primitive cell, 30.96 Å³ per atom, 4.16 g/cm³", "Neighbours: K has 8 Se (4 at 3.45 and 4 at 3.48 Å). Ga has 4 Se at 2.43 Å [GaSe₄ tetrahedron, angles 102 to 114°]. Sn has 4 Se at 2.54 Å [SnSe₄ tetrahedron, angles 96 to 118°]. Se has 1 Ga at 2.43 Å, 1 Sn at 2.54 Å (Ga–Se–Sn 81°) and 2 K at 3.45 and 3.48 Å. The shortest Ga–Sn distance is 3.22 Å.", "Formation energy: −0.828 eV per atom, from bcc K (space group Im-3m), α-Ga (space group Cmce), grey Sn (space group Fd-3m) and trigonal Se (space group P3_121).", "Magnetism: no moments survive from a start with parallel spins.", "Band gap (r²SCAN+D4): 2.04 eV, direct, at the zone-boundary point k = (0, 1, 0). Here k is in the reciprocal axes of the conventional cell."]}, "run_times": {"this_calculation": ["The learned potential PET-MAD, first guess at the structure, which DFT may not use (7 atoms): 12 s on 4 vCPUs (AMD EPYC).", "r²SCAN+D4 single point, 2 runs (7 atoms): 11 s (192 k-points) and 14 s (45 k-points, spin-polarised) on 4 vCPUs (AMD EPYC).", "r²SCAN+D4 relaxation (7 atoms, 45 k-points, 5 steps): 10 s on 4 vCPUs (AMD EPYC).", "r²SCAN+D4 single point with band energies, 2 runs (7 atoms, 45 k-points): 8 s (bands at 14 k-points) and 12 s (bands at 51 k-points) on 4 vCPUs (AMD EPYC).", "Together these used 4.5 vCPU-minutes."]}}